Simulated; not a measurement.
{"formula": "FeC4O4Br2", "space_group": "C2", "property": "orbital make-up of the electronic states", "method": {"name": "r²SCAN+U+rVV10 (U = 2.5 eV on Fe), with Löwdin's projections of the states", "program": "our DFT code", "known_error": "In our tests on eleven compounds of Cr to Ni, VASP's U, which acts on other orbitals than our DFT code's, gave the d states 1 to 9 points more of the valence edge, in one made the lowest empty state another band's, and moved the d states' centre up by up to 0.4 eV and the anion's p down by up to 0.6 in the five where those were compared, while another choice of orbitals often changes a share by 10 to 60% of itself."}, "notes": ["Our DFT code projects the states on free atoms' orbitals, made orthogonal by Löwdin's method, and our own script averages over energy, so counts and shares are approximate.", "A shell's centre is the mean energy of the middle 80% of its filled states, over all its element's atoms, and its marks are the means around their 10% and 90% points. Its count includes its share of the bonds, so a formally empty shell has one too.", "What a shell has below the lowest energy that is counted, as in the 2s bands of N, O and F, is left out, so its count can be short.", "Energies are from the valence-band top, and states are counted down to −12 eV. A shell may have gaps between its marks, so its centre is a mean and needn't be a level. Weight in a distant band can pull a mark far out, and the centre too.", "The U lowers the filled states of the shell that it acts on and raises the empty ones, so these figures depend on its size.", "The shares of the highest filled and the lowest empty state are means over any states that are degenerate with them. Those within 0.3 eV can differ, since a flatter band nearby can outweigh that state.", "The rest of the states lies in shells that aren't named, such as most elements' outer s, or in no orbital, as between the atoms. Most metals' empty p shells aren't projected on, so their neighbours' counts and shares take in part of that weight.", "These states are calculated without spin–orbit coupling, which would split Br 4p.", "The remaining notes are on the crystal's structure and ground state.", "In a compound of low-spin Fe, Co or Ni without moments, the gap in r²SCAN+U+rVV10 can be too wide as well as too narrow."], "structure": {"cell": {"a": 6.708, "b": 10.101, "c": 12.17, "beta": 103.57}, "sites": [["Fe", "2a", 0, 0, 0], ["Fe", "2b", 0, 0.1776, 0.5], ["C", "4c", 0.0816, 0.8819, 0.9071], ["C", "4c", 0.151, 0.0574, 0.5957], ["C", "4c", 0.1971, 0.1904, 0.416], ["C", "4c", 0.2618, 0.0161, 0.0913], ["O", "4c", 0.1347, 0.8133, 0.8464], ["O", "4c", 0.0779, 0.5295, 0.8547], ["O", "4c", 0.1778, 0.6985, 0.6315], ["O", "4c", 0.2462, 0.9847, 0.6566], ["Br", "4c", 0.1096, 0.1677, 0.879], ["Br", "4c", 0.207, 0.3475, 0.6209]], "relaxed_in": "r²SCAN+U+rVV10 (U = 2.5 eV on Fe)", "starting_structure": "a calculated one from the Materials Cloud three-dimensional crystals database, as copied in the data set Massive Atomic Diversity"}, "values": {"filled_shells": {"Fe 3d": {"electrons_per_atom": 6.8, "centre_eV": -2.69, "lower_mark_eV": -6.0, "upper_mark_eV": -1.0}, "C 2p": {"electrons_per_atom": 2.1, "centre_eV": -6.23, "lower_mark_eV": -7.8, "upper_mark_eV": -4.9}, "O 2p": {"electrons_per_atom": 4.3, "centre_eV": -6.54, "lower_mark_eV": -8.9, "upper_mark_eV": -4.4}, "Br 4p": {"electrons_per_atom": 5.4, "centre_eV": -0.95, "lower_mark_eV": -2.3, "upper_mark_eV": -0.2}}, "shares_within_0.3_eV_of_the_valence_band_top_percent": {"Br 4p": 94, "Fe 3d": 3, "C 2p": 1, "O 2p": 1, "the rest": 1}, "shares_within_0.3_eV_of_the_conduction_band_bottom_percent": {"Fe 3d": 42, "Br 4p": 22, "C 2p": 16, "O 2p": 7, "the rest": 13}, "shares_of_the_highest_filled_state_percent": {"Br 4p": 96, "Fe 3d": 1, "O 2p": 1, "C 2p": 1, "the rest": 1}, "shares_of_the_lowest_empty_state_percent": {"Fe 3d": 41, "Br 4p": 21, "C 2p": 17, "O 2p": 8, "the rest": 13}}, "ground_state": {"method": "r²SCAN+U+rVV10", "program": "our DFT code", "energy_above_hull_meV_per_atom": 410, "magnetic_order": "none"}, "run_times": {"this_property": ["Our DFT code, r²SCAN+U+rVV10 single point with density of states (22 atoms, 75 k-points, 500-point k-mesh for the density of states): 2.2 min on 16 vCPUs (Intel Xeon)."]}}